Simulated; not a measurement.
{"formula": "BaSrAg2S2F2", "space_group": "P4mm", "property": "Seebeck coefficient against doping and temperature", "of": {"carriers": "holes"}, "method": {"name": "Boltzmann equation at a constant relaxation time, on r²SCAN's bands with spin–orbit coupling", "program": "The DFT code and BoltzTraP2 26.3.1", "known_error": "In our only tests with gaps over 1 eV in r²SCAN, on three oxides and TiCoSb, whose gaps reach 2.2 eV, it fell short of all 14 measured coefficients, typically by a third. Our checks add no k-points between the lines that a note describes, so a value can occasionally be off by several times what they show, above all where many bands cross near an edge, as in a supercell."}, "notes": ["Each mass is that of one parabolic band with as many holes and the same conductivity or Seebeck coefficient.", "While one sign of carrier conducts, the coefficient depends on how the relaxation time changes with energy, and not on its length. The second set of values has scattering in proportion to the density of states, which in doped crystals missed measurements by more, nearly always falling short, and sometimes had the wrong sign.", "The highest power factor is sought among the dopings of 10¹⁷ to 10²¹ per cm³ that give the coefficient the carriers' own sign, and leave the Fermi level within 0.5 eV of the gap.", "Doping only moves the Fermi level in the static crystal's bands, which is crude at 10²¹ per cm³. Phonon drag and polarons are left out, and whether the crystal can be so doped or so heated isn't calculated.", "The remaining notes are on the crystal's structure and ground state.", "r²SCAN puts Cu's and Ag's filled d levels too high, so such a compound's gap is typically 0.6 to 1.1 eV too narrow, and can close."], "caution": "Some of these results are doubtful; see the notes after them.", "values": {"net_doping_per_cm3": [1e+18, 1e+19, 1e+20, 1e+21], "seebeck_coefficient_microvolt_per_K": {"300 K": [639, 441, 244, 66], "600 K": [702, 503, 305, 112], "900 K": [737, 538, 340, 145]}, "seebeck_coefficient_with_scattering_by_density_of_states_microvolt_per_K": {"300 K": [612, 415, 224, 53], "600 K": [681, 482, 285, 91], "900 K": [712, 514, 315, 116]}, "seebeck_coefficient_by_axis_microvolt_per_K": {"a": {"300 K": [640, 442, 245, 66], "600 K": [702, 503, 305, 112], "900 K": [737, 538, 340, 144]}, "c": {"300 K": [551, 353, 157, null], "600 K": [675, 478, 288, 175], "900 K": [770, 574, 381, 216]}}, "conductivity_over_relaxation_time_1e18_per_ohm_m_s": {"300 K": [0.022, 0.22, 2.1, 19], "600 K": [0.019, 0.19, 1.9, 17], "900 K": [0.017, 0.17, 1.7, 15]}, "conductivity_over_relaxation_time_by_axis_1e18_per_ohm_m_s": {"a": {"300 K": [0.032, 0.32, 3.2, 28], "600 K": [0.029, 0.29, 2.9, 26], "900 K": [0.025, 0.25, 2.5, 22]}, "c": {"300 K": [0.00061, 0.006, 0.049, null], "600 K": [0.00032, 0.0032, 0.03, 0.24], "900 K": [0.00029, 0.0029, 0.029, 0.28]}}, "undoped_seebeck_coefficient_microvolt_per_K": {"900 K": -508}, "undoped_seebeck_coefficient_with_scattering_by_density_of_states_microvolt_per_K": {"900 K": -954}, "undoped_seebeck_coefficient_by_axis_microvolt_per_K": {"a": {"900 K": -390}, "c": {"900 K": -1028}}, "undoped_conductivity_over_relaxation_time_1e18_per_ohm_m_s": {"900 K": 0.00014}, "undoped_conductivity_over_relaxation_time_by_axis_1e18_per_ohm_m_s": {"a": {"900 K": 0.00018}, "c": {"900 K": 8e-05}}, "undoped_carriers_of_each_sign_per_cm3": {"900 K": 2000000000000000.0}, "fermi_level_below_the_valence_band_top_eV": {"300 K": [-0.13, -0.07, 0.0, 0.11], "600 K": [-0.31, -0.19, -0.07, 0.1], "900 K": [-0.51, -0.33, -0.15, 0.07]}, "conductivity_mass_in_electron_masses": {"300 K": [1.3, 1.3, 1.3, 1.5], "600 K": [1.5, 1.5, 1.5, 1.6], "900 K": [1.7, 1.7, 1.7, 1.9]}, "seebeck_mass_in_electron_masses": {"300 K": [3.1, 3.1, 3.0, 2.2], "600 K": [2.5, 2.5, 2.5, 2.1], "900 K": [2.2, 2.2, 2.2, 1.9]}, "highest_power_factor_over_relaxation_time_1e10_W_per_m_K2_s": {"300 K": 15, "600 K": 26, "900 K": 33}, "doping_at_that_power_factor_per_cm3": {"300 K": 3e+20, "600 K": 4e+20, "900 K": 6e+20}, "seebeck_coefficient_at_that_power_factor_microvolt_per_K": {"300 K": 168, "600 K": 178, "900 K": 183}, "gap_of_these_bands_eV": 1.76}, "structure": {"cell": {"a": 4.155, "c": 9.253}, "sites": [["Ag", "2c", 0.5, 0, 0], ["Ba", "1a", 0, 0, 0.3447], ["Sr", "1b", 0.5, 0.5, 0.666], ["S", "1a", 0, 0, 0.8176], ["S", "1b", 0.5, 0.5, 0.1862], ["F", "2c", 0.5, 0, 0.5192]], "relaxed_in": "r²SCAN", "starting_structure": "a calculated one from the Open Quantum Materials Database"}, "ground_state": {"method": "r²SCAN", "program": "dft", "energy_above_hull_meV_per_atom": 6, "magnetic_order": "none"}, "notes_on_the_results": {"notes": ["The bands have a gap of 1.76 eV, against a gap of 1.77 eV without spin–orbit coupling.", "Within 0.3 eV of their top, the valence bands have maxima at Γ (one valley, shared by 2 bands).", "The sums count the calculated bands' states within 1.2 eV of the band edges, with BoltzTraP2's limit on the Fermi function's argument (fd._FD_XMAX) set to 60. For the second set, our script finds the mean squared velocity at each energy in bins of 0.005 meV, on up to eight randomly shifted k-meshes.", "BoltzTraP2 interpolated the bands from 457 k-points that symmetry leaves distinct, and misses further points near the edges by about 1 meV. The crystal's lattice planes lie up to 9.3 Å apart, so each k-point near a band edge was put on a line of 16 across the zone, at right angles to those planes. As a check, the sums were repeated with lines of half as many, and with a Fourier series that is smoother from one line to the next, each time with other random shifts. That changes the given tables of Seebeck coefficients and conductivities by 5% or less, with a coefficient's size taken as at least 86 μV/K and at most 500. Any that it changes by over 5%, or doesn't give, is null, as is an axis's coefficient wherever its conductivity is. So is any mass or power factor that rests on one, or itself changes by over 10%, or whose best doping isn't settled.", "The undoped values hang on the gap, and the coefficient above all on the assumption that electrons and holes have the same relaxation time. At 900 K they hold only for a perfect crystal, since a real one's defects can outnumber so few carriers. At 300 and 600 K so few carriers cross the gap that they aren't given.", "The values without an axis are for grains of all orientations side by side. It can conduct under 5% as well along c as it does at best, so the coefficient there is of little use."]}, "run_times": {"this_property": ["r²SCAN+SOC single point with band energies, 3 runs (8 atoms, 64 k-points): from 20 s (bands at 40 k-points) to 34 s (bands at 62 k-points) on 16 vCPUs, summing to 74 s.", "r²SCAN+SOC single point with band energies, 2 runs (8 atoms, 64 k-points): 2.3 min (bands at 160 k-points) and 2.8 min (bands at 159 k-points) on 4 vCPUs (Intel Xeon).", "BoltzTraP2, band interpolation and Boltzmann transport, 3 runs (8 atoms, 10 bands): from 14 s to 14 s (both of those: 457 irreducible k-points) on 4 vCPUs (AMD EPYC), summing to 42 s.", "BoltzTraP2, band interpolation and search for valleys (8 atoms, 10 bands, 144 irreducible k-points): 4 s on 4 vCPUs (AMD EPYC).", "Together these used 43 vCPU-minutes."]}}